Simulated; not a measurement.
{"formula": "MgCoP", "space_group": "P4/nmm", "property": "magnetocrystalline anisotropy and orbital moments", "method": {"name": "r²SCAN with spin–orbit coupling, in the projected form, by second variation, summed by tetrahedra", "program": "dft", "known_error": "On 20 ferromagnetic metals in our tests, given their measured structures and orders, it had the measured easy direction for 16 and the anisotropy constant within a factor of two for 10, but another order can reverse its sign. r²SCAN has no unique form for spins that can tilt. On 60 random magnets with small cells, in the DFT code but with smearing, older PAW data and coarser k-meshes, the spin–orbit part in its multicollinear form, which we trust less, differed from the projected form's by a median of 21%, and had the other sign for 6. In the projected form, second variation came within 10% of self-consistent runs for 56 of the 58 of those that had both."}, "notes": ["The anisotropy is for 0 K, and includes the dipolar energy. We haven't tested the orbital moments against measurements.", "The remaining notes are on the crystal's structure and ground state.", "r²SCAN puts the magnetic metals Cr, Fe and Co too low in energy beside many of their compounds, so one that has been made can seem unstable, most of all where that element is among its competing phases.", "r²SCAN can give a metal moments that are too large, or that the real one lacks, and can choose the wrong order."], "values": {"anisotropy_constant_MJ_per_m3": -1.21, "anisotropy_energy_meV_per_magnetic_atom": -0.31, "easy_plane_at_right_angles_to": "c", "direction_is_clear_of_the_k_point_error": true, "orbital_moments_μB": {"spins along c": {"Co": 0.024, "P": 0.003}, "spins along a": {"Co": 0.014, "P": 0.003}}}, "structure": {"origin_choice": 2, "cell": {"a": 3.772, "c": 5.812}, "sites": [["Mg", "2c", 0.25, 0.25, 0.3301], ["Co", "2a", 0.75, 0.25, 0], ["P", "2c", 0.25, 0.25, 0.7847]], "relaxed_in": "r²SCAN", "starting_structure": "a calculated one from the Alexandria database"}, "ground_state": {"method": "r²SCAN", "program": "dft", "energy_above_hull_meV_per_atom": 59, "magnetic_order": "antiferromagnetic"}, "notes_on_the_results": {"notes": ["In the calculated order, spins are parallel out to 5.34 Å, and opposed in all of the Co–Co pairs at 5.81 Å and in none at 5.96 Å. The real crystal's pattern can be another.", "Spin–orbit coupling is added to the collinear state by second variation. In r²SCAN the spin moments within atomic spheres are Co ±0.81 μB.", "The spins lie in the plane at right angles to c. Along c they cost 0.312 meV per magnetic atom more, so K = −1.21 MJ/m³, to within about 0.02 from the k-points and how they are summed.", "In meV per magnetic atom, the energy along a less that along c is made of −0.303 from spin–orbit coupling in second variation with smearing, +0.002 from removing the smearing and −0.011 from the dipolar fields between the atoms (without a sample's shape). Half the change in each element's spin–orbit energy is Mg −0.001, Co −0.307, P +0.008. That splits what two elements cause together equally between them, and would add up to the first part if second order were exact.", "Orbital moments are means over a site's atoms, projected on orthogonalised (Löwdin) atomic orbitals, in second variation, and positive where parallel to the atom's spin.", "The dipolar part is summed over the spin density of the run without spin–orbit coupling. It leaves out each atom's field on itself, taking an atom to be all the points that lie nearest to it. With touching spheres as the atoms, it would be −0.010 meV per magnetic atom, in place of −0.011.", "In its projected form, r²SCAN sees the spin density only along the direction that is being tested, so a tilt of the spins away from that direction has no exchange field.", "The finest k-mesh has 2,304 points. The directions' energies are summed on it by tetrahedra, which have no smearing but converge more slowly with the k-mesh. The density, the spin and orbital moments and the elements' shares have a Gaussian smearing of 0.1 eV. The PAW data and the cutoff, of 561 eV, are the defaults of the DFT code.", "The remaining notes are on the crystal's structure and ground state.", "Another structure of this formula, one from OQMD in space group Pnma, lies 6 meV per atom below the crystal."]}, "run_times": {"this_property": ["r²SCAN single point (12 atoms, 288 k-points, spin-polarised): 12 s on 4 vCPUs (Intel Xeon).", "NumPy and SciPy, dipolar sum over the spin density: 3 s on 4 vCPUs (Intel Xeon).", "r²SCAN single point with force-theorem magnetic anisotropy, continued from the converged state (12 atoms, 288 k-points, 2,304-point k-mesh for the non-self-consistent bands, spin-polarised): 2.4 min on 4 vCPUs (Intel Xeon).", "Together these used 11 vCPU-minutes."]}}